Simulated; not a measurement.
{"formula": "Sc6IrSe2", "space_group": "P-62m", "property": "Bader charges", "method": {"name": "r²SCAN, with Bader's analysis of the density", "program": "our DFT code", "known_error": "In our tests on over 100 crystals, our DFT code's and VASP's mean charges of an element differed by 0.01 e in the median, and by about 0.3 e at most, in perchlorates, where our DFT code's match a calculation with all the electrons."}, "notes": ["Sites are numbered by element in the order of the structure's list, and are given only where an element's atoms differ by 0.05 e or more.", "A Bader charge is not an oxidation state: in a salt it's usually smaller, and in an alloy it also counts how the atoms share the space.", "Our own script averages the atoms' charges, and gives any maximum of the density on a bond between two like atoms of a non-metal or metalloid to those atoms.", "Electrons between the atoms, as in an electride, count as an atom's unless the density has a maximum there.", "The values leave out spin–orbit coupling."], "values": {"mean_charges_e": {"Sc": 1.24, "Ir": -3.8, "Se": -1.82}, "charges_of_unlike_sites_e": {"Sc1": 1.18, "Sc2": 1.3}, "mean_basin_volumes_Å3": {"Sc": 13.7, "Ir": 38.5, "Se": 30.1}}, "structure": {"cell": {"a": 7.46, "c": 3.748}, "sites": [["Sc", "3f", 0.397, 0, 0], ["Sc", "3g", 0.7488, 0, 0.5], ["Ir", "1a", 0, 0, 0], ["Se", "2d", "1/3", "2/3", 0.5]], "relaxed_in": "r²SCAN", "starting_structure": "a calculated one from the Open Quantum Materials Database"}, "ground_state": {"method": "r²SCAN", "program": "our DFT code", "energy_above_hull_meV_per_atom": 96, "magnetic_order": "none"}, "run_times": {"this_property": ["Our DFT code, r²SCAN single point with Bader charges (9 atoms, 637 k-points): 35 s on 4 vCPUs (AMD EPYC)."]}}